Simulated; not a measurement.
{"formula": "KCaHoBr6", "space_group": "P-31c", "property": "orbital make-up of the electronic states", "method": {"name": "r²SCAN+rVV10, with Löwdin's projections of the states", "program": "our DFT code", "known_error": "In our tests on 61 crystals, our DFT code and VASP agreed within 0.05 eV on a centre and 1 point on a share nine times in ten, but another choice of orbitals often changes a share by 10 to 60% of itself, and typically moves a centre by 0.1 eV, or by 0.3 for an early metal's d and 0.7 for a metal's p."}, "notes": ["Our DFT code projects the states on free atoms' orbitals, made orthogonal by Löwdin's method, and our own script averages over energy, so counts and shares are approximate.", "A shell's centre is the mean energy of the middle 80% of its filled states, over all its element's atoms, and its marks are the means around their 10% and 90% points. Its count includes its share of the bonds, so a formally empty shell has one too.", "Energies are from the valence-band top, and states are counted down to −17 eV. A shell may have gaps between its marks, so its centre is a mean and needn't be a level. Weight in a distant band can pull a mark far out, and the centre too.", "The shares of the highest filled and the lowest empty state are means over any states that are degenerate with them. Those within 0.3 eV can differ, since a flatter band nearby can outweigh that state.", "The rest of the states lies in shells that aren't named, such as most elements' outer s, or in no orbital, as between the atoms. Most metals' empty p shells aren't projected on, so their neighbours' counts and shares take in part of that weight.", "The empty d shell of Ca is projected on for the shares, and not for the counts.", "The d shells of Ca and Ho are wide enough to take in part of the neighbours' states, so their weight in the filled states can be too high.", "These states are calculated without spin–orbit coupling, which would split Br 4p.", "The remaining notes are on the crystal's structure and ground state.", "Ho is calculated as trivalent, with its 4f electrons held in the core, so their moment and levels are left out. Its PAW file is pslibrary's, regenerated with an added f projector that was set by agreement with VASP.", "The gap in r²SCAN+rVV10 is usually too narrow, but the 4f levels that are left out, above all Pr's and Tb's, can really lie inside a wide gap, and make the real one narrower still."], "structure": {"cell": {"a": 7.321, "c": 13.61}, "sites": [["K", "2b", 0, 0, 0], ["Ca", "2c", "1/3", "2/3", 0.25], ["Ho", "2d", "2/3", "1/3", 0.25], ["Br", "12i", 0.0106, 0.373, 0.6316]], "relaxed_in": "r²SCAN+rVV10", "starting_structure": "a calculated one from the Alexandria database"}, "values": {"filled_shells": {"K 3p": {"electrons_per_atom": 6.0, "centre_eV": -11.58, "lower_mark_eV": -11.6, "upper_mark_eV": -11.6}, "Ho 5d": {"electrons_per_atom": 1.7, "centre_eV": null, "lower_mark_eV": null, "upper_mark_eV": -0.9}, "Br 4p": {"electrons_per_atom": 5.6, "centre_eV": -1.04, "lower_mark_eV": -2.0, "upper_mark_eV": -0.2}}, "shares_within_0.3_eV_of_the_valence_band_top_percent": {"Br 4p": 98, "Ca 3d": 1, "Ho 5d": 1, "the rest": 1}, "shares_within_0.3_eV_of_the_conduction_band_bottom_percent": {"Ho 5d": 74, "Br 4p": 10, "Ca 3d": 8, "the rest": 8}, "shares_of_the_highest_filled_state_percent": {"Br 4p": 99}, "shares_of_the_lowest_empty_state_percent": {"Ho 5d": 67, "Ca 3d": 14, "Br 4p": 8, "the rest": 12}}, "ground_state": {"method": "r²SCAN+rVV10", "program": "our DFT code", "energy_above_hull_meV_per_atom": 9, "magnetic_order_without_4f_moments": "none"}, "notes_on_the_results": {"notes": ["Part of Ho 5d lies far down, among the s bands, which pull its lower mark down to −13.2 eV, and can pull its centre too, which comes out at −2.74 eV, so neither is given as a value.", "The highest energy at which K 3p holds most of the states is −11.56 eV, and the next band begins 9.05 eV above that."]}, "run_times": {"this_property": ["Our DFT code, r²SCAN+rVV10 single point with density of states, 2 runs (18 atoms, 48 k-points, 324-point k-mesh for the density of states): 35 to 39 s each on 16 vCPUs (Intel Xeon).", "Of these, the runs added for the analysis of the shells (methods run: r²SCAN+rVV10) used 9.3 vCPU-minutes.", "Of these, the runs added for the analysis of the band edges (methods run: r²SCAN+rVV10) used 10 vCPU-minutes.", "A calculation may also rest on runs that weren't added for it."]}}